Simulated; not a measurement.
{"material": "amorphous In₆₈Ga₂₁Zn₁₁ oxide", "family": "amorphous oxide semiconductors", "design": {"base": "In", "second": "Ga", "second_percent": 21, "third": "Zn", "third_percent": 11, "fourth": null, "fourth_percent": 0}, "nominal_atomic_percent": {"Ga": 8.59, "In": 27.81, "O": 59.1, "Zn": 4.5}, "method": "One cell of this glass, which learned potentials quenched from the melt and DFT then relaxed. One cell's values scatter about the glass's. Springs kept the hot anions from pairing. So fast a quench leaves more disorder than a real glass has, and the composition may really crystallise or unmix. VASP then calculated the cells in r²SCAN+rVV10 at one k-point, without spin. A cell counts as relaxed if no force is over 0.15 eV/Å. A learned potential proposes how the ions follow a strain or a field, and directions in which it slides are pinned. That can leave one cell's modulus a fifth too high. The moduli are Voigt's averages, an upper bound. Neighbours are counted within 1.32 times the cation's usual distance to its three nearest anions, and their means are over the cations. The mean bond length averages each kind of bond's median. The formation energy is from the elements' crystals and molecules, whose runs had their own cutoff and k-meshes, with no correction. The electrons' responses are plain r²SCAN's. ε∞ is from our DFT code, by perturbation theory on a 3×3×3 mesh, with the cells as VASP had relaxed them. The ions' part of κ is VASP's, with Born charges from a finite field at one k-point. The spectrum is VASP's, of independent electrons on a 3×3×3 mesh, with the empty bands raised by HSE06's shift. Tauc's line is fitted where α is 30,000 to 200,000 per cm, and no gap is given where it ends well below the cells' lowest transitions. The index is at 633 nm, from our DFT code's ε∞, with that spectrum's dispersion.", "check_against_measurements": {"summary": "Against measurements on dense films and bulk glasses of oxides and oxynitrides, this method's mean error, and its root-mean-square error in a change, were: density 1% low and 5% (45 cases); Young's modulus 18% low and 21% (29 cases); index 1% high and 3% (34 cases); dielectric constant κ 3% low and 37% (76 cases); Tauc gap 13% low and 23% (31 cases, and 1 with no value). Over amorphous materials of all sorts, they were 1% high and 2% for 50 bond lengths, and 1% high and 13% for 53 coordination numbers. No formation energy or thermal conductivity was compared. Those cases had ε∞ from VASP's finite field at one k-point, so the index and κ with our DFT code's ε∞ haven't been compared with measurements.", "properties": {"density": {"bar": "met", "least_change_taken_as_resolved": "12%"}, "Young's modulus": {"bar": "missed, with an error in a change of 21% (23% among films), against a bar of 11% and 64% for predicting no change", "least_change_taken_as_resolved": "26%"}, "refractive index": {"bar": "missed, with an error in a change of 4.1% among films, against a bar of 3.5% and 19% for predicting no change", "least_change_taken_as_resolved": "7%"}, "dielectric constant κ": {"bar": "missed, with an error in a change of 37% (45% among films), against a bar of 15% and 90% for predicting no change", "least_change_taken_as_resolved": "57%"}, "mean bond length": {"bar": "missed, with an error in a change of 2.7% among films, against a bar of 2% and 22% for predicting no change", "least_change_taken_as_resolved": "4%"}, "mean coordination number": {"bar": "missed, with an error in a change of 13% (15% among films), against a bar of 10% and 69% for predicting no change", "least_change_taken_as_resolved": "17%"}}}, "atoms_in_the_cell": {"Ga": 9, "In": 27, "O": 58, "Zn": 4}, "density_g_per_cm3": 6.249, "youngs_modulus_gpa": 92.318, "mean_coordination": 5.2, "mean_bond_length_angstrom": 2.086, "formation_energy_ev_per_atom": -1.789, "static_dielectric_constant": 14.476, "refractive_index": 2.122, "bulk_modulus_gpa": 96.097, "shear_modulus_gpa": 34.45, "electronic_dielectric_constant": 4.228, "hse06_gap_between_levels_at_gamma_ev": 2.131, "failures": [], "structure_from_the_learned_potential": {"cubic_cell_side_angstrom": 10.998, "positions_angstrom": {"Ga": [[3.304, 8.197, 7.492], [3.535, 0.676, 3.242], [9.938, 10.34, 3.484], [6.763, 0.667, 3.246], [8.27, 1.964, 0.786], [8.106, 8.11, 6.314], [0.443, 1.387, 7.858], [6.464, 8.973, 10.476], [0.966, 0.257, 5.199]], "In": [[9.907, 4.685, 2.599], [8.67, 3.682, 8.905], [10.922, 7.838, 5.499], [3.137, 4.084, 7.804], [8.475, 5.205, 5.646], [8.128, 7.561, 2.752], [5.687, 0.963, 10.533], [3.06, 9.52, 0.457], [3.039, 3.042, 1.154], [4.956, 6.585, 1.787], [5.859, 6.38, 8.367], [1.992, 6.159, 2.365], [0.643, 0.805, 1.173], [3.393, 0.758, 7.149], [8.71, 6.579, 10.558], [6.918, 3.882, 3.149], [5.774, 4.31, 10.583], [10.866, 8.269, 0.829], [6.391, 10.362, 7.775], [0.712, 9.348, 8.714], [0.447, 3.861, 5.266], [6.097, 2.64, 7.183], [3.994, 3.79, 4.594], [10.969, 6.374, 8.245], [2.894, 6.465, 10.197], [5.119, 9.193, 4.896], [8.664, 1.764, 5.455]], "O": [[1.257, 6.829, 0.541], [6.773, 1.098, 1.466], [8.172, 5.531, 3.578], [2.138, 2.239, 8.17], [10.513, 5.49, 6.326], [10.282, 7.945, 9.809], [9.59, 9.102, 2.215], [5.001, 6.427, 10.519], [5.186, 4.187, 8.411], [1.674, 5.103, 9.018], [3.195, 5.077, 0.925], [6.444, 8.379, 8.726], [7.356, 7.868, 0.628], [9.632, 0.818, 0.49], [8.567, 3.386, 1.817], [7.369, 5.372, 9.518], [0.032, 1.783, 5.968], [2.758, 0.384, 4.863], [5.165, 10.759, 3.556], [3.792, 2.502, 3.022], [6.911, 9.432, 5.974], [9.468, 3.518, 4.586], [9.664, 7.943, 7.264], [7.964, 3.647, 6.959], [2.372, 4.586, 5.841], [4.555, 2.641, 10.851], [1.381, 7.828, 7.207], [3.417, 7.956, 1.761], [4.111, 7.563, 5.692], [5.16, 0.998, 8.422], [1.238, 7.209, 4.064], [2.829, 0.407, 1.566], [6.101, 4.876, 1.574], [3.787, 6.486, 8.064], [5.903, 4.551, 4.955], [10.43, 2.614, 8.814], [4.219, 2.556, 6.295], [10.758, 9.886, 5.092], [1.503, 10.841, 7.15], [0.976, 9.963, 0.135], [7.509, 1.055, 7.025], [6.067, 7.663, 3.45], [7.296, 10.605, 9.821], [10.017, 5.124, 9.671], [3.752, 5.672, 3.57], [2.665, 8.622, 9.388], [5.01, 9.999, 10.963], [4.279, 9.786, 6.973], [7.038, 6.557, 6.512], [8.952, 7.735, 4.698], [0.285, 0.598, 3.222], [9.595, 6.475, 1.478], [0.837, 4.461, 3.211], [7.388, 2.606, 10.226], [10.432, 10.92, 8.552], [1.125, 2.713, 0.496], [8.398, 0.185, 3.967], [6.777, 2.174, 4.294]], "Zn": [[2.656, 6.461, 5.103], [9.116, 0.065, 9.8], [0.595, 3.71, 9.932], [5.632, 6.415, 4.947]]}}, "structure_relaxed_by_dft": {"cubic_cell_side_angstrom": 10.932, "positions_angstrom": {"Ga": [[3.305, 8.145, 7.437], [3.464, 0.596, 3.182], [9.883, 10.373, 3.415], [6.684, 0.67, 3.235], [8.172, 1.931, 0.742], [8.06, 8.081, 6.326], [0.396, 1.341, 7.823], [6.385, 8.872, 10.435], [0.965, 0.246, 5.178]], "In": [[9.918, 4.602, 2.511], [8.598, 3.633, 8.831], [10.885, 7.835, 5.474], [3.116, 4.015, 7.769], [8.461, 5.224, 5.551], [8.145, 7.51, 2.772], [5.524, 0.916, 10.501], [2.952, 9.303, 0.508], [2.963, 3.132, 1.213], [5.084, 6.643, 1.772], [5.844, 6.313, 8.293], [2.089, 6.3, 2.385], [0.639, 0.819, 1.095], [3.371, 0.727, 7.13], [8.658, 6.502, 10.511], [6.889, 3.834, 3.12], [5.731, 4.233, 10.516], [10.749, 8.309, 0.786], [6.361, 10.303, 7.752], [0.689, 9.288, 8.668], [0.475, 3.832, 5.196], [6.076, 2.637, 7.077], [3.999, 3.741, 4.562], [10.907, 6.308, 8.169], [2.896, 6.428, 10.063], [5.081, 9.128, 4.851], [8.637, 1.771, 5.442]], "O": [[1.572, 7.323, 0.606], [6.648, 1.146, 1.463], [8.148, 5.474, 3.462], [2.091, 2.2, 8.153], [10.485, 5.432, 6.272], [10.211, 7.846, 9.753], [9.5, 9.079, 2.21], [4.987, 6.419, 10.476], [5.168, 4.135, 8.352], [1.646, 5.062, 8.959], [3.01, 5.131, 0.86], [6.462, 8.295, 8.668], [7.257, 7.74, 0.692], [9.533, 0.763, 0.505], [8.498, 3.414, 1.695], [7.322, 5.311, 9.476], [0.031, 1.782, 5.94], [2.758, 0.297, 4.841], [5.117, 10.668, 3.503], [3.685, 2.44, 3.019], [6.885, 9.406, 5.927], [9.445, 3.486, 4.478], [9.636, 7.912, 7.254], [7.972, 3.634, 6.863], [2.371, 4.534, 5.822], [4.419, 2.628, 10.799], [1.388, 7.76, 7.144], [3.609, 8.035, 2.048], [4.11, 7.505, 5.676], [5.111, 0.995, 8.383], [1.312, 7.278, 4.069], [2.759, 0.303, 1.517], [5.904, 4.749, 1.597], [3.776, 6.4, 7.997], [5.913, 4.485, 4.988], [10.318, 2.511, 8.851], [4.171, 2.509, 6.259], [10.638, 9.857, 5.041], [1.489, 10.741, 7.118], [0.908, 9.978, 10.906], [7.491, 1.054, 7.021], [6.124, 7.625, 3.493], [7.202, 10.526, 9.823], [9.961, 5.063, 9.608], [3.794, 5.617, 3.574], [2.678, 8.568, 9.281], [4.895, 9.863, 10.891], [4.287, 9.728, 6.927], [7.014, 6.51, 6.493], [8.926, 7.563, 4.732], [0.323, 0.656, 3.173], [9.669, 6.453, 1.44], [0.91, 4.53, 3.185], [7.278, 2.562, 10.121], [10.263, 10.792, 8.389], [1.038, 2.774, 0.572], [8.341, 0.236, 3.926], [6.698, 2.161, 4.315]], "Zn": [[2.649, 6.388, 5.129], [9.022, 0.089, 9.703], [0.576, 3.673, 9.881], [5.587, 6.343, 4.918]]}}, "run_times": ["r²SCAN response to a field in our DFT code, 4 runs (98 to 100 atoms): 26 to 33 s each on one H100."]}